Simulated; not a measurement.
{"material": "amorphous Zn₇₈Ga₁₂Al₁₀ oxide", "nominal_atomic_percent": {"Al": 4.74, "Ga": 5.69, "O": 52.61, "Zn": 36.97}, "how_its_cells_were_made": "The learned potential PET-MAD-S 1.6 cooled 6 melts of about 97 atoms (starting temperature 2300 to 2700 K) at 51 to 59 K/ps, with its pressure corrected to DFT's, to 45% of their starting temperature, and then to 300 K in a few ps. VASP, in r²SCAN+rVV10 without spin, then relaxed each glass's atoms and volume at 0 K. Springs kept the hot anions from pairing. So fast a quench leaves more disorder than a real glass has, and the composition may really crystallise or unmix.", "cell": "Number 1 of 6. One cell's values scatter about the glass's.", "atoms_in_the_cell": {"Al": 5, "Ga": 5, "O": 52, "Zn": 37}, "structure": {"method": "A learned potential's quench, last relaxed in r²SCAN+rVV10 by our DFT code.", "cubic_cell_side_angstrom": 10.609, "positions_angstrom": {"Al": [[6.54, 1.16, 8.42], [2.09, 7.36, 9.16], [7.69, 3.71, 7.87], [4.68, 7.29, 4.56], [10.11, 1.73, 1.76]], "Ga": [[10.0, 6.58, 4.73], [4.49, 8.1, 7.65], [2.33, 3.29, 7.44], [9.27, 0.5, 4.5], [5.25, 4.8, 3.38]], "O": [[7.32, 10.35, 9.65], [3.77, 4.17, 8.14], [3.96, 3.56, 2.97], [10.54, 1.49, 5.44], [10.18, 9.96, 8.08], [2.3, 1.4, 7.71], [1.89, 5.39, 2.78], [6.62, 5.21, 7.8], [5.35, 7.48, 9.12], [5.79, 1.14, 2.02], [10.34, 7.51, 3.19], [4.82, 1.22, 5.25], [10.04, 4.76, 4.29], [2.28, 0.76, 0.08], [6.88, 0.22, 6.94], [5.58, 4.54, 10.54], [0.73, 3.51, 8.34], [10.2, 1.45, 0.01], [2.67, 3.35, 0.12], [2.77, 0.91, 3.2], [4.5, 5.35, 5.09], [2.98, 6.47, 10.43], [2.86, 7.22, 7.58], [7.65, 1.25, 4.21], [8.12, 6.55, 5.14], [2.55, 8.97, 9.67], [5.05, 1.29, 9.46], [8.7, 4.54, 9.24], [7.81, 7.04, 0.26], [5.54, 7.69, 6.13], [8.67, 3.72, 6.42], [2.93, 7.56, 4.44], [9.03, 9.5, 5.32], [1.87, 3.45, 5.62], [6.16, 2.77, 7.24], [0.26, 7.08, 6.22], [0.8, 2.66, 2.47], [10.14, 9.03, 0.44], [4.31, 9.91, 7.49], [0.4, 6.91, 9.15], [6.73, 3.84, 3.73], [5.43, 9.0, 0.99], [5.46, 6.6, 3.03], [4.97, 9.15, 4.14], [0.08, 5.32, 0.69], [7.89, 2.19, 8.87], [1.95, 9.96, 5.59], [9.96, 0.31, 2.78], [8.76, 2.88, 1.69], [7.63, 8.85, 2.7], [2.37, 8.79, 1.95], [8.15, 8.02, 7.96]], "Zn": [[6.02, 9.97, 2.77], [0.72, 0.28, 6.86], [9.55, 9.07, 2.3], [1.67, 7.28, 2.89], [5.82, 0.2, 0.3], [4.51, 5.71, 9.43], [5.12, 4.44, 6.74], [2.73, 4.59, 4.29], [7.22, 2.31, 2.62], [8.45, 9.82, 7.15], [6.59, 7.48, 1.7], [1.92, 8.03, 6.02], [9.33, 10.44, 9.83], [6.65, 1.92, 5.64], [2.58, 2.04, 1.58], [3.74, 8.25, 0.6], [1.36, 9.73, 0.53], [2.94, 9.61, 3.69], [0.04, 4.53, 2.47], [7.19, 6.76, 6.89], [1.26, 2.17, 9.75], [10.59, 4.97, 9.31], [8.72, 2.93, 10.39], [3.34, 0.14, 9.09], [7.83, 8.3, 4.47], [4.52, 1.78, 3.46], [2.18, 5.04, 0.89], [5.58, 9.95, 5.81], [1.42, 1.8, 4.21], [4.45, 3.1, 9.91], [8.11, 4.55, 4.77], [7.03, 8.4, 9.58], [9.84, 7.06, 0.32], [7.15, 5.46, 9.96], [3.35, 0.55, 6.24], [10.47, 3.48, 5.95], [10.07, 7.88, 7.77]]}}, "density": {"method": "The volume that VASP's r²SCAN+rVV10 gave after the learned potential's quench.", "known_error": "It was 4% from the measured density (root mean square) in 45 oxide glasses and dense films.", "g_per_cm3": 5.19}, "thermal_conductivity": {"method": "Calculated by the harmonic theory of Allen and Feldman, in r²SCAN+rVV10 without spin, by our plane-wave PAW DFT code. That relaxed the cell's atoms again at its volume, to 0.003 eV/Å, and found its force constants by perturbation theory, at 500 eV and Γ. They were interpolated to 4×4×4 wavevectors, with the long-ranged forces of the Born charges. A mode's diffusivity sums its couplings to the others by the heat flux, and we gave that sum's delta function a Gaussian's standard deviation of 1 meV, which is four spacings of the lower half of the modes. The modes have Bose–Einstein statistics, and the structure is frozen at every temperature. Anharmonicity, the long free paths of sound waves, any electrons' heat and a film's interfaces are left out.", "known_error": "It usually reads low, and it failed its check on films. For about 55 bulk oxide glasses at room temperature, it gave a median 0.8 of the measured value, and 0.65 to 1.1 for eight in ten. About a quarter of those were measured as diffusivities, which we multiplied by our own heat capacities. For 19 oxide and nitride films the median was 0.8 too, but that range was 0.5 to 1.6, and it predicted the changes between one laboratory's films no better than assuming none. In–Zn and In–Ga–Zn oxides read 0.45 to 0.75, and no oxide of Hf or Zr could be checked. Other temperatures are nearly unchecked, and the cold values can be much lower still, as Si₃N₄'s was at 100 K.", "at_300_k_w_per_m_k": 0.745, "along_x_y_and_z_at_300_k_w_per_m_k": [0.737, 0.764, 0.734], "by_temperature_w_per_m_k": {"100 K": 0.455, "150 K": 0.574, "200 K": 0.654, "250 K": 0.708, "300 K": 0.745, "400 K": 0.79, "500 K": 0.815, "600 K": 0.829}}, "dielectric_response": {"method": "Perturbation theory in r²SCAN+rVV10 by our DFT code, on a shifted 2×2×2 mesh, with the ions' part from the harmonic modes at Γ. One soft mode can dominate that part in a cell.", "known_error": "These weren't themselves checked against measurements. In 356 oxide cells both constants were a median 2% above those of a method in VASP, whose static constant erred by about 25% against measured oxides. That one was 1.6 to 1.8 times too high for five of nine films with much La or Zr, and only 0.4 to 0.6 of the four highest measured constants, those of Nb₂O₅, SrTa₂O₆, LaLuO₃ and a bismuth borate.", "electronic_dielectric_constant": 3.86, "static_dielectric_constant": 12.4, "mean_born_charges_e": {"Al": 2.7, "Ga": 2.72, "O": -2.0, "Zn": 2.08}}, "run_times": ["r²SCAN+rVV10 relaxation, perturbation theory with a field and Allen–Feldman sums in our DFT code (99 atoms): 629 s on 16 vCPUs (AMD EPYC)."]}